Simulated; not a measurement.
{"formula": "V6AuAs", "space_group": "Pm-3", "property": "magnetocrystalline anisotropy and orbital moments", "method": {"name": "r²SCAN with spin–orbit coupling, in the projected form, by second variation, summed by tetrahedra, without the spins' canting", "program": "dft", "known_error": "On 20 ferromagnetic metals in our tests, given their measured structures and orders, it had the measured easy direction for 16 and the anisotropy constant within a factor of two for 10, but another order can reverse its sign. r²SCAN has no unique form for spins that can tilt. On 60 random magnets with small cells, in the DFT code but with smearing, older PAW data and coarser k-meshes, the spin–orbit part in its multicollinear form, which we trust less, differed from the projected form's by a median of 21%, and had the other sign for 6."}, "notes": ["With so heavy an element, second variation can be a third off a self-consistent result.", "The anisotropy is for 0 K, and includes the dipolar energy. We haven't tested the orbital moments against measurements.", "The remaining notes are on the crystal's structure and ground state.", "r²SCAN can give a metal moments that are too large, or that the real one lacks, and can choose the wrong order."], "caution": "The crystal's structure or ground state is in some doubt; see the notes after the results.", "structure": {"cell": {"a": 4.834}, "sites": [["V", "6f", 0.2548, 0, 0.5], ["Au", "1a", 0, 0, 0], ["As", "1b", 0.5, 0.5, 0.5]], "relaxed_in": "r²SCAN", "starting_structure": "a calculated one from the Open Quantum Materials Database"}, "values": {"anisotropy_constant_MJ_per_m3": -0.53, "anisotropy_energy_meV_per_magnetic_atom": -0.062, "easy_plane_at_right_angles_to": "[111]", "direction_is_clear_of_the_k_point_error": true, "orbital_moments_μB": {"spins along [111]": {"V": -0.011}, "spins along [2 −1 −1]": {"V": -0.015}}}, "ground_state": {"method": "r²SCAN", "program": "dft", "energy_above_hull_meV_per_atom": 37, "magnetic_order": "antiferromagnetic"}, "notes_on_the_results": {"notes": ["In the calculated order, spins are opposed in all of the V–V pairs at 2.37 Å and in all at 2.46 Å. The real crystal's pattern can be another.", "Spin–orbit coupling is added to the collinear state by second variation. In r²SCAN the spin moments within atomic spheres are V ±1.13 μB.", "The spins lie in the plane at right angles to [111]. Along [111] they cost 0.062 meV per magnetic atom more, so K = −0.53 MJ/m³, to within about 0.05 from the k-points and how they are summed. The order has less symmetry than the crystal, and these directions are for one of its domains.", "In meV per magnetic atom, the energy along [2 −1 −1] less that along [111] is made of −0.055 from spin–orbit coupling in second variation with smearing, −0.012 from removing the smearing and +0.006 from the dipolar fields between the atoms (without a sample's shape). Half the change in each element's spin–orbit energy is V −0.044, Au +0.000, As +0.005. That splits what two elements cause together equally between them, and would add up to the first part if second order were exact.", "Orbital moments are means over a site's atoms, projected on orthogonalised (Löwdin) atomic orbitals, in second variation, and positive where parallel to the atom's spin.", "The dipolar part is summed over the spin density of the run without spin–orbit coupling. It leaves out each atom's field on itself, taking an atom to be all the points that lie nearest to it.", "In its projected form, r²SCAN sees the spin density only along the direction that is being tested, so a tilt of the spins away from that direction has no exchange field. Symmetry lets the spins cant when they lie along some of these directions. The projected form leaves out the energy of that canting, which can exceed the whole anisotropy, and reverse its sign.", "The finest k-mesh has 11,664 points. The directions' energies are summed on it by tetrahedra, which have no smearing but converge more slowly with the k-mesh. The density, the spin and orbital moments and the elements' shares have a Gaussian smearing of 0.1 eV. The PAW data and the cutoff, of 462 eV, are the defaults of the DFT code.", "The remaining notes are on the crystal's structure and ground state.", "In its magnetic order, a distortion strains the crystal by up to 0.7% and shifts atoms by up to 0.05 Å, which is averaged out in the structure that is given."]}, "run_times": {"this_property": ["r²SCAN single point (8 atoms, 432 k-points, spin-polarised): 75 s on 4 vCPUs (Intel Xeon).", "NumPy and SciPy, dipolar sum over the spin density: 6 s on 4 vCPUs (Intel Xeon).", "r²SCAN single point with force-theorem magnetic anisotropy, continued from the converged state, 2 runs (8 atoms, 432 k-points, spin-polarised): 12 min (3,456-point k-mesh for the non-self-consistent bands) and 37 min (11,664-point k-mesh for the non-self-consistent bands) on 4 vCPUs (Intel Xeon).", "Together these used 3.4 vCPU-hours."]}}